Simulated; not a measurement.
{"material": "amorphous SiO₂/largely crystalline HfO₂ with an oxide layer of 50% Mg and 50% V, at 3.6×10¹⁴ cations/cm²", "family": "thinner and thicker dipole layers between amorphous silica and largely crystalline hafnia", "design": {"dopant": "V", "codopant": "Mg", "share": 50, "cations": 4}, "added_cations_1e14_per_cm2": {"Mg": 1.81, "V": 1.81}, "method": "Learned potentials made this structure. NEP89 quenched the two films, and PET-MAD relaxed them, and then, with every mass set to 25 u, melted the middle of the stack at 5000 K, held it at 3200 K for 4.5 ps, cooled it to 1400 K in 9 ps and then to 100 K, and relaxed it. r²SCAN at 500 eV (PAW, Γ point, dipole correction) then relaxed it for up to 12 steps, towards 0.12 eV/Å. Atoms tagged 0 stayed where the potentials put them, and those tagged 2 moved as one body. The undoped stacks' and crystalline oxides' values were calculated beforehand in the DFT code, with the same PAW files. A threshold shift is the vacuum step of a blank, which is the same stack with a layer of HfO₂, less this stack's. The blank's layer has as many cations as this one. What HSE06 adds to the blank is taken from a blank with eight. No cell was tested for whether bonds still join the silica to the hafnia.", "check_against_measurements": "At this dose the method failed its check. With La, Al and Y, mean shifts from the blank were 0.165 V off, where predicting no shift gives 0.166, though the three came out in the measured order. From the stack with no layer, which wasn't the check's zero, they were 0.05 V off. The measured values were interpolated or scaled from other doses, and the other elements and quantities are unchecked at this one. Measured with Mg alone, in other stacks: −0.2 V (Ritzenthaler et al., ICICDT 2015) and −0.5 V (Sato et al., VLSI Symposium 2008), both at unknown doses. No measured shift was compared for V.", "limits": "There is no silicon channel, gate metal or fixed charge, and the layer was put at the interface by hand. The potentials have no explicit long-range electrostatics. PET-MAD's energies favour large dipoles more than r²SCAN's do, so it probably exaggerates differences between layers. The slab's free faces can set its gap. The melt's height is fixed by an assumed volume for each oxide, which the added thickness mostly repeats.", "note": "This is one small glass. Its step scatters from glass to glass by 0.6 to 1.2 V, depending on the layer, so only the mean of many is a prediction. A state's shares are as the DFT code divides it among the atoms, and another division would give other shares.", "zero_of_the_shifts": "The blank only adds HfO₂ to HfO₂, which should shift nothing, yet its vacuum step lies 0.21 ± 0.05 V from that of the stack with no layer, for an unknown cause. So the zero of these shifts is unsure by about that much, and those from the blank were mostly more negative than the measured ones. This layer's mean shift is negative from the blank and positive from the stack with no layer, so the calculation doesn't show which way it moves a threshold.", "threshold_shift_of_all_cells_V": {"mean": -0.188, "standard_error": 0.069, "cells": 125, "mean_from_the_stack_with_no_layer": 0.022}, "r2SCAN": {"vacuum_step_hafnia_less_silica_eV": -1.007, "slab_gap_eV": 1.455, "highest_filled_state_shares": {"Si": 0.0, "O": 0.95, "Hf": 0.05, "V": 0.0, "Mg": 0.0}, "lowest_empty_state_shares": {"Si": 0.02, "O": 0.23, "Hf": 0.0, "V": 0.75, "Mg": 0.0}, "threshold_shift_V": -0.818, "largest_force_left_eV_per_angstrom": 0.107, "dopants": {"Mg": {"effective_coordination_number": 3.46, "oxygen_bond_angstrom": 1.948, "share_of_its_oxygens_on_Si": 0.43, "share_of_its_oxygens_on_Hf": 0.57}, "V": {"effective_coordination_number": 3.29, "oxygen_bond_angstrom": 1.702, "share_of_its_oxygens_on_Si": 0.43, "share_of_its_oxygens_on_Hf": 0.57}}, "Si_O_Si_bridges": 43, "oxygens_on_one_Si": 10, "O_O_bonds": 0}, "structure_from_the_learned_potentials": {"cell_angstrom": [10.5, 10.5, 28.0], "elements": "Si O Si O O O O O O Si O O Si O O O Si O O O Si O O O Si O O O O O Si O Si Si Si Si Si Si O O O O O Si Si O O O Si O O Si O Si Si O O Si O Si O O O O Si O O O O O Si O O Hf O O O O O O O O Hf Hf O Hf O O Hf O O O O O O O O O Hf Hf Hf Hf Hf Hf Hf O Hf O O O O O Hf Hf Hf Hf O O O Hf O O O Hf O O O Hf O O O O O Hf Hf O O O O Hf O Hf O O V O O O O O O Mg O Mg V", "tags": "00101001100001000111111100000101000011100011011011010110011001000110111021122122111211212121211222121211122111121121221122221122221212211212122111111111111", "positions_angstrom": [[4.132, 8.754, 6.004], [2.688, 8.373, 5.302], [10.445, 6.915, 15.21], [7.721, 10.191, 6.366], [8.259, 8.969, 12.841], [3.812, 10.216, 6.612], [1.936, 1.716, 6.123], [6.948, 2.935, 10.682], [0.431, 9.874, 11.241], [5.612, 3.394, 6.716], [0.353, 2.418, 8.212], [10.269, 0.332, 6.719], [8.254, 7.881, 8.54], [9.618, 2.579, 10.408], [8.756, 3.938, 7.975], [3.432, 5.638, 8.422], [9.342, 2.672, 8.806], [8.667, 3.333, 12.66], [1.908, 6.194, 12.54], [2.45, 1.04, 10.908], [4.244, 8.899, 10.672], [5.831, 5.275, 10.37], [3.188, 2.406, 13.862], [1.368, 6.483, 10.059], [0.407, 1.832, 6.674], [3.043, 1.366, 8.392], [9.001, 9.326, 8.522], [4.945, 4.82, 6.293], [0.233, 7.231, 5.624], [5.168, 8.198, 18.245], [9.237, 6.753, 6.062], [3.574, 7.959, 9.57], [8.638, 3.799, 6.348], [2.546, 6.866, 9.047], [3.883, 5.871, 6.868], [1.753, 7.31, 6.15], [0.662, 6.192, 11.461], [1.681, 1.775, 13.81], [4.622, 10.395, 10.076], [9.83, 2.774, 5.847], [2.514, 5.866, 5.972], [5.71, 3.415, 8.32], [0.069, 4.723, 11.435], [10.06, 3.261, 11.838], [7.04, 8.724, 6.146], [4.405, 2.688, 10.33], [9.146, 6.846, 14.29], [8.46, 1.379, 8.328], [5.691, 3.64, 9.932], [7.781, 3.306, 17.145], [4.424, 7.41, 6.892], [8.636, 7.39, 12.818], [5.634, 8.903, 5.342], [6.53, 6.688, 10.897], [7.327, 2.505, 12.225], [9.16, 6.843, 7.685], [8.917, 5.226, 5.635], [3.675, 1.27, 9.903], [7.747, 7.246, 9.924], [3.354, 1.25, 6.824], [6.888, 8.104, 7.668], [9.972, 7.198, 11.878], [7.098, 3.296, 6.051], [4.581, 2.198, 6.312], [8.854, 0.055, 7.478], [7.608, 6.808, 17.104], [1.803, 0.239, 13.313], [1.863, 7.658, 7.769], [7.382, 6.487, 12.29], [5.52, 7.964, 11.142], [1.869, 10.268, 11.77], [8.114, 7.74, 5.4], [9.081, 1.55, 22.643], [6.761, 1.51, 17.281], [7.978, 5.082, 19.09], [6.272, 1.548, 22.694], [9.082, 5.052, 22.641], [10.493, 8.504, 18.899], [1.342, 3.299, 20.882], [3.838, 8.548, 22.644], [5.495, 10.332, 17.033], [2.439, 6.788, 17.154], [1.401, 8.658, 17.47], [10.376, 10.297, 22.27], [7.704, 0.906, 12.338], [4.074, 3.238, 18.46], [3.832, 1.555, 22.639], [6.83, 8.902, 15.037], [7.71, 1.55, 21.17], [5.292, 1.644, 18.751], [3.874, 6.798, 20.685], [1.071, 1.744, 15.263], [9.088, 8.551, 22.644], [5.053, 5.07, 18.115], [0.921, 5.514, 15.195], [3.83, 5.052, 22.645], [6.271, 5.048, 22.695], [3.867, 3.306, 20.684], [5.001, 1.953, 14.459], [5.126, 6.799, 22.27], [6.812, 8.703, 17.147], [2.461, 5.05, 21.168], [9.248, 3.326, 18.55], [9.112, 6.847, 18.567], [3.906, 6.703, 18.586], [6.592, 3.299, 20.881], [10.379, 6.799, 22.266], [2.669, 3.305, 17.041], [10.464, 1.573, 18.782], [7.972, 1.545, 19.036], [0.226, 10.25, 17.047], [9.118, 3.298, 20.687], [1.42, 4.88, 17.335], [1.328, 1.541, 17.213], [7.709, 5.05, 21.17], [4.093, 10.333, 18.494], [9.121, 10.298, 20.686], [1.023, 5.05, 22.692], [0.142, 3.336, 17.077], [9.391, 10.332, 18.61], [1.022, 1.548, 22.698], [6.279, 8.551, 22.696], [6.596, 10.298, 20.878], [5.122, 3.3, 22.268], [7.914, 8.595, 19.003], [3.062, 9.113, 11.769], [6.597, 6.8, 20.884], [5.129, 10.298, 22.268], [1.346, 10.3, 20.882], [3.872, 10.296, 20.687], [10.438, 5.263, 18.612], [9.122, 6.801, 20.684], [5.218, 2.618, 16.321], [2.465, 8.55, 21.17], [2.458, 1.55, 21.171], [2.751, 1.534, 18.955], [2.662, 4.955, 19.041], [1.348, 6.801, 20.876], [6.092, 2.926, 13.175], [10.372, 3.298, 22.27], [5.292, 0.036, 13.549], [7.714, 8.55, 21.171], [1.029, 8.548, 22.693], [2.743, 8.584, 19.048], [2.22, 6.464, 14.224], [10.25, 7.289, 16.739], [3.742, 6.33, 14.596], [7.046, 1.024, 15.009], [0.685, 2.523, 12.709], [8.039, 10.337, 17.123], [2.702, 10.266, 17.069], [6.867, 5.018, 17.445], [1.205, 7.893, 14.707], [9.159, 10.259, 11.668], [6.9, 10.2, 13.945]]}, "structure_after_r2SCAN": {"cell_angstrom": [10.5, 10.5, 28.0], "elements": "Si O Si O O O O O O Si O O Si O O O Si O O O Si O O O Si O O O O O Si O Si Si Si Si Si Si O O O O O Si Si O O O Si O O Si O Si Si O O Si O Si O O O O Si O O O O O Si O O Hf O O O O O O O O Hf Hf O Hf O O Hf O O O O O O O O O Hf Hf Hf Hf Hf Hf Hf O Hf O O O O O Hf Hf Hf Hf O O O Hf O O O Hf O O O Hf O O O O O Hf Hf O O O O Hf O Hf O O V O O O O O O Mg O Mg V", "tags": "00101001100001000111111100000101000011100011011011010110011001000110111021122122111211212121211222121211122111121121221122221122221212211212122111111111111", "positions_angstrom": [[4.132, 8.754, 6.004], [2.688, 8.373, 5.302], [10.273, 7.005, 15.178], [7.721, 10.191, 6.366], [8.158, 9.023, 12.775], [3.812, 10.216, 6.612], [1.936, 1.716, 6.123], [6.92, 2.968, 10.658], [0.396, 9.9, 11.271], [5.612, 3.394, 6.716], [0.353, 2.418, 8.212], [10.269, 0.332, 6.719], [8.254, 7.881, 8.54], [9.585, 2.653, 10.401], [8.756, 3.938, 7.975], [3.432, 5.638, 8.422], [9.342, 2.672, 8.806], [8.608, 3.458, 12.627], [1.848, 6.403, 12.586], [2.427, 1.054, 10.905], [4.214, 8.921, 10.668], [5.772, 5.296, 10.347], [3.062, 2.495, 13.808], [1.367, 6.493, 10.066], [0.407, 1.832, 6.674], [3.043, 1.366, 8.392], [9.001, 9.326, 8.522], [4.945, 4.82, 6.293], [0.233, 7.231, 5.624], [4.899, 8.324, 18.193], [9.237, 6.753, 6.062], [3.563, 7.971, 9.561], [8.638, 3.799, 6.348], [2.546, 6.866, 9.047], [3.883, 5.871, 6.868], [1.753, 7.31, 6.15], [0.633, 6.267, 11.469], [1.587, 1.802, 13.788], [4.605, 10.414, 10.074], [9.83, 2.774, 5.847], [2.514, 5.866, 5.972], [5.71, 3.415, 8.32], [0.125, 4.763, 11.504], [10.012, 3.326, 11.834], [7.04, 8.724, 6.146], [4.372, 2.708, 10.322], [9.004, 6.925, 14.238], [8.46, 1.379, 8.328], [5.654, 3.662, 9.923], [7.534, 3.414, 17.083], [4.424, 7.41, 6.892], [8.544, 7.448, 12.752], [5.634, 8.903, 5.342], [6.481, 6.706, 10.865], [7.28, 2.601, 12.219], [9.16, 6.843, 7.685], [8.917, 5.226, 5.635], [3.655, 1.283, 9.907], [7.716, 7.234, 9.904], [3.354, 1.25, 6.824], [6.888, 8.104, 7.668], [9.889, 7.231, 11.825], [7.098, 3.296, 6.051], [4.581, 2.198, 6.312], [8.854, 0.055, 7.478], [7.35, 6.927, 17.04], [1.796, 0.262, 13.325], [1.863, 7.658, 7.769], [7.309, 6.506, 12.263], [5.493, 7.993, 11.124], [1.843, 10.291, 11.776], [8.114, 7.74, 5.4], [8.798, 1.67, 22.587], [6.507, 1.626, 17.225], [7.693, 5.199, 19.026], [5.989, 1.668, 22.637], [8.799, 5.173, 22.584], [10.22, 8.61, 18.825], [1.059, 3.419, 20.825], [3.555, 8.669, 22.588], [5.236, 10.446, 16.959], [2.212, 6.904, 17.094], [1.142, 8.768, 17.412], [10.094, 10.417, 22.214], [7.67, 1.009, 12.368], [3.8, 3.37, 18.441], [3.55, 1.675, 22.583], [6.658, 9.006, 14.975], [7.427, 1.67, 21.114], [5.012, 1.769, 18.672], [3.59, 6.918, 20.628], [0.924, 1.805, 15.215], [8.805, 8.671, 22.588], [4.79, 5.182, 18.07], [0.799, 5.653, 15.124], [3.546, 5.173, 22.588], [5.988, 5.168, 22.638], [3.584, 3.426, 20.628], [4.891, 2.052, 14.356], [4.844, 6.92, 22.214], [6.553, 8.814, 17.095], [2.178, 5.171, 21.112], [8.989, 3.447, 18.49], [8.838, 6.945, 18.514], [3.651, 6.824, 18.538], [6.31, 3.42, 20.824], [10.096, 6.92, 22.209], [2.424, 3.439, 17.001], [10.189, 1.696, 18.73], [7.693, 1.658, 18.981], [-0.031, 10.369, 17.002], [8.836, 3.418, 20.63], [1.157, 5.002, 17.288], [1.078, 1.658, 17.183], [7.426, 5.17, 21.114], [3.83, 10.443, 18.434], [8.838, 10.418, 20.63], [0.74, 5.17, 22.635], [-0.107, 3.448, 17.005], [9.125, 10.443, 18.558], [0.739, 1.669, 22.641], [5.996, 8.671, 22.639], [6.313, 10.419, 20.822], [4.839, 3.42, 22.212], [7.638, 8.708, 18.94], [3.03, 9.132, 11.759], [6.314, 6.921, 20.827], [4.846, 10.418, 22.212], [1.063, 10.42, 20.826], [3.589, 10.416, 20.631], [10.164, 5.351, 18.575], [8.839, 6.921, 20.628], [5.018, 2.724, 16.204], [2.182, 8.671, 21.114], [2.175, 1.67, 21.114], [2.473, 1.65, 18.899], [2.387, 5.088, 18.991], [1.065, 6.922, 20.82], [6.02, 3.049, 13.12], [10.09, 3.418, 22.214], [5.187, 0.14, 13.421], [7.431, 8.67, 21.115], [0.746, 8.668, 22.637], [2.469, 8.7, 18.992], [2.097, 6.72, 14.263], [10.032, 7.306, 16.714], [3.627, 6.698, 14.628], [6.878, 1.125, 14.958], [0.569, 2.465, 12.665], [7.78, 10.441, 17.066], [2.451, 10.368, 17.017], [6.6, 5.129, 17.361], [1.0, 8.076, 14.76], [9.145, 10.355, 11.735], [6.772, 10.296, 13.886]]}, "run_times": ["melt and quench of 2 cells with the learned potential PET-MAD, 64 runs (155 atoms): 1,816 to 5,618 s each on 4 vCPUs (AMD EPYC, Intel Xeon).", "r²SCAN relaxation, 128 runs (155 atoms): 90 to 798 s each on 16 vCPUs (AMD EPYC, Intel Xeon).", "HSE06 single point, 4 runs (155 atoms): 434 to 780 s each on 16 vCPUs (AMD EPYC)."]}